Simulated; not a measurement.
{"formula": "RbBaAsS4", "space_group": "P2_1/m", "property": "Bader charges", "method": {"name": "r²SCAN+rVV10, with Bader's analysis of the density", "program": "our DFT code", "known_error": "In our tests on over 100 crystals, our DFT code's and VASP's mean charges of an element differed by 0.01 e in the median, and by about 0.3 e at most, in perchlorates, where our DFT code's match a calculation with all the electrons."}, "notes": ["Sites are numbered by element in the order of the structure's list, and are given only where an element's atoms differ by 0.05 e or more.", "A Bader charge is not an oxidation state: in a salt it's usually smaller, and in an alloy it also counts how the atoms share the space.", "Our own script averages the atoms' charges, and gives any maximum of the density on a bond between two like atoms of a non-metal or metalloid to those atoms.", "The remaining notes are on the crystal's structure and ground state.", "The gap in r²SCAN+rVV10 is typically 20 to 30% too narrow, by our tests."], "values": {"mean_charges_e": {"Rb": 0.85, "Ba": 1.51, "As": 1.19, "S": -0.89}, "charges_of_unlike_sites_e": {"S1": -0.94, "S2": -0.87, "S3": -0.87}, "mean_basin_volumes_Å3": {"Rb": 28.8, "Ba": 26.4, "As": 13.9, "S": 33.4}}, "structure": {"cell": {"a": 6.714, "b": 6.849, "c": 9.3, "beta": 108.32}, "sites": [["Rb", "2e", 0.1904, 0.25, 0.4189], ["Ba", "2e", 0.2811, 0.25, 0.9633], ["As", "2e", 0.6836, 0.25, 0.7862], ["S", "2e", 0.8379, 0.25, 0.0332], ["S", "2e", 0.9042, 0.25, 0.6615], ["S", "4f", 0.517, 0.0039, 0.2627]], "relaxed_in": "r²SCAN+rVV10", "starting_structure": "a calculated one from the Alexandria database"}, "ground_state": {"method": "r²SCAN+rVV10", "program": "our DFT code", "energy_above_hull_meV_per_atom": 0, "magnetic_order": "none"}, "run_times": {"this_property": ["Our DFT code, r²SCAN+rVV10 single point with Bader charges (14 atoms, 96 k-points): 16 s on 16 vCPUs (Intel Xeon)."]}}